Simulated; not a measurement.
{"material": "amorphous Lu₀.₆Si₀.₄O₁.₇ on GaN", "family": "amorphous insulators on GaN and silicon carbide", "design": {"channel": "GaN", "host": "Lu", "guest": "Si", "share": 0.4, "nitrogen": 0}, "what": "one periodic stack of amorphous Lu₀.₆Si₀.₄O₁.₇ and GaN(0001), with two interfaces", "formula": "Ga120Lu24H18N120O77Si16", "method": "Quenched from the melt with the learned potential PET-MAD, and partly relaxed in r²SCAN with the channel's inner planes held. The barriers use this stack's line-up, HSE06 edges for the channel, and dielectric-dependent PBE0 edges for the vibrating glass. The channel is two mirrored halves, whose backs are capped with hydrogen and face each other across a gap.", "check_against_measurements": {"summary": "Barriers for holes were compared with 18 photoemission values from three groups, mostly of simple oxides on GaN. A change of insulator within one group's values was 0.63 eV off, against 1.03 eV for predicting no change, but among the metal oxides alone it was hardly better than predicting no change. Barriers for electrons failed the same check (1.6 eV off, no better than no change), and oxynitrides, the interface's own dipole and the other properties are unchecked.", "properties": {"barrier for holes": {"bar": "missed, with an error in a change of 0.63 eV, where 0.5 was allowed and predicting no change gives 1.03", "least_change_taken_as_resolved": "0.65 eV"}}, "failed": {"barrier for electrons": "an error in a change of 1.63 eV, against a bar of 0.50 and 1.60 for predicting no change"}}, "known_limit": "Against 12 measured cases on GaN and SiC, ten of this method's conduction edges were within about 0.8 eV, as often high as low. MgO's was about 3 eV too low, and that of an oxide of Al and Ti 1.5 eV too high. So a change in the barrier for electrons between insulators was no better than predicting none.", "caveats": ["By our own rule, a cell is partly crystallised if its cations' strongest Bragg peak is over half a perfect crystal's. Glassy ones have 0.15 to 0.4 of it, and some lie between.", "The hybrid's gaps of these glasses can miss those of real films by about 2 eV either way. Silica's is 9.9 eV against a measured 8.9 (Afanas'ev and Stesmans, 2000), and MgO's barriers on GaN are 2.3 eV for holes and 0.1 for electrons, against a measured 1.2 and 2.8 (Supardan and colleagues, 2019)."], "quench_ps": 13.8, "partly_crystallised": false, "strongest_bragg_peak_of_the_cations": 0.271, "barriers_ev": {"electrons": 1.621, "holes": 2.019}, "r2scan_gap_at_one_k_point_ev": 2.287, "largest_force_left_ev_angstrom": 0.306, "structure_from_learned_potential": {"lattice_angstrom": [[9.567, 5.524, 0.0], [-9.567, 5.524, 0.0], [0.0, 0.0, 45.956]], "sites_fractional": [["Ga", 0.0059, 0.5083, 0.6098], ["Ga", 0.1657, 0.8381, 0.6169], ["Ga", 0.003, 0.9988, 0.6116], ["Ga", 0.1712, 0.3307, 0.6128], ["Ga", 0.3356, 0.6743, 0.6096], ["Ga", 0.3346, 0.1862, 0.6112], ["Ga", 0.4804, 0.481, 0.6101], ["Ga", 0.6639, 0.8288, 0.6092], ["Ga", 0.5029, 0.0031, 0.61], ["Ga", 0.6746, 0.3331, 0.6065], ["Ga", 0.8262, 0.6602, 0.6108], ["Ga", 0.8452, 0.1722, 0.6032], ["N", 0.1712, 0.6789, 0.5976], ["N", 0.3327, 0.0087, 0.6006], ["N", 0.1606, 0.1626, 0.5955], ["N", 0.3273, 0.5054, 0.5966], ["N", 0.5013, 0.8362, 0.5952], ["N", 0.5093, 0.3332, 0.5948], ["N", 0.6564, 0.6565, 0.5976], ["N", 0.8351, 0.9973, 0.5973], ["N", 0.6716, 0.1636, 0.5948], ["N", 0.8377, 0.5032, 0.5956], ["N", 0.9969, 0.8295, 0.5991], ["N", 0.0061, 0.3435, 0.5944], ["Ga", 0.1676, 0.6693, 0.5547], ["Ga", 0.3318, 0.0007, 0.5558], ["Ga", 0.1658, 0.1665, 0.5539], ["Ga", 0.3319, 0.5006, 0.5541], ["Ga", 0.4998, 0.8333, 0.5534], ["Ga", 0.5005, 0.3331, 0.553], ["Ga", 0.6651, 0.6643, 0.5545], ["Ga", 0.8341, 0.9982, 0.5535], ["Ga", 0.666, 0.1656, 0.5525], ["Ga", 0.8347, 0.501, 0.5535], ["Ga", 0.0007, 0.8328, 0.5554], ["Ga", 0.0028, 0.3366, 0.5528], ["N", 0.0, 0.5, 0.5401], ["N", 0.1667, 0.8333, 0.5401], ["N", 0.0, 0.0, 0.5401], ["N", 0.1667, 0.3333, 0.5401], ["N", 0.3333, 0.6667, 0.5401], ["N", 0.3333, 0.1667, 0.5401], ["N", 0.5, 0.5, 0.5401], ["N", 0.6667, 0.8333, 0.5401], ["N", 0.5, 0.0, 0.5401], ["N", 0.6667, 0.3333, 0.5401], ["N", 0.8333, 0.6667, 0.5401], ["N", 0.8333, 0.1667, 0.5401], ["Ga", 0.0, 0.5, 0.4975], ["Ga", 0.1667, 0.8333, 0.4975], ["Ga", 0.0, 0.0, 0.4975], ["Ga", 0.1667, 0.3333, 0.4975], ["Ga", 0.3333, 0.6667, 0.4975], ["Ga", 0.3333, 0.1667, 0.4975], ["Ga", 0.5, 0.5, 0.4975], ["Ga", 0.6667, 0.8333, 0.4975], ["Ga", 0.5, 0.0, 0.4975], ["Ga", 0.6667, 0.3333, 0.4975], ["Ga", 0.8333, 0.6667, 0.4975], ["Ga", 0.8333, 0.1667, 0.4975], ["N", 0.1667, 0.6667, 0.4836], ["N", 0.3333, 1.0, 0.4836], ["N", 0.1667, 0.1667, 0.4836], ["N", 0.3333, 0.5, 0.4836], ["N", 0.5, 0.8333, 0.4836], ["N", 0.5, 0.3333, 0.4836], ["N", 0.6667, 0.6667, 0.4836], ["N", 0.8333, 1.0, 0.4836], ["N", 0.6667, 0.1667, 0.4836], ["N", 0.8333, 0.5, 0.4836], ["N", 0.0, 0.8333, 0.4836], ["N", 1.0, 0.3333, 0.4836], ["Ga", 0.1667, 0.6667, 0.441], ["Ga", 0.3333, 1.0, 0.441], ["Ga", 0.1667, 0.1667, 0.441], ["Ga", 0.3333, 0.5, 0.441], ["Ga", 0.5, 0.8333, 0.441], ["Ga", 0.5, 0.3333, 0.441], ["Ga", 0.6667, 0.6667, 0.441], ["Ga", 0.8333, 1.0, 0.441], ["Ga", 0.6667, 0.1667, 0.441], ["Ga", 0.8333, 0.5, 0.441], ["Ga", 0.0, 0.8333, 0.441], ["Ga", 1.0, 0.3333, 0.441], ["N", 0.0, 0.5, 0.4271], ["N", 0.1667, 0.8333, 0.4271], ["N", 0.0, 0.0, 0.4271], ["N", 0.1667, 0.3333, 0.4271], ["N", 0.3333, 0.6667, 0.4271], ["N", 0.3333, 0.1667, 0.4271], ["N", 0.5, 0.5, 0.4271], ["N", 0.6667, 0.8333, 0.4271], ["N", 0.5, 0.0, 0.4271], ["N", 0.6667, 0.3333, 0.4271], ["N", 0.8333, 0.6667, 0.4271], ["N", 0.8333, 0.1667, 0.4271], ["Ga", 0.0, 0.5, 0.3845], ["Ga", 0.1667, 0.8333, 0.3845], ["Ga", 0.0, 0.0, 0.3845], ["Ga", 0.1667, 0.3333, 0.3845], ["Ga", 0.3333, 0.6667, 0.3845], ["Ga", 0.3333, 0.1667, 0.3845], ["Ga", 0.5, 0.5, 0.3845], ["Ga", 0.6667, 0.8333, 0.3845], ["Ga", 0.5, 0.0, 0.3845], ["Ga", 0.6667, 0.3333, 0.3845], ["Ga", 0.8333, 0.6667, 0.3845], ["Ga", 0.8333, 0.1667, 0.3845], ["N", 0.1667, 0.6667, 0.3705], ["N", 0.3333, 1.0, 0.3705], ["N", 0.1667, 0.1667, 0.3705], ["N", 0.3333, 0.5, 0.3705], ["N", 0.5, 0.8333, 0.3705], ["N", 0.5, 0.3333, 0.3705], ["N", 0.6667, 0.6667, 0.3705], ["N", 0.8333, 1.0, 0.3705], ["N", 0.6667, 0.1667, 0.3705], ["N", 0.8333, 0.5, 0.3705], ["N", 0.0, 0.8333, 0.3705], ["N", 1.0, 0.3333, 0.3705], ["H", 0.3333, 1.0, 0.3484], ["H", 0.1667, 0.1667, 0.3484], ["H", 0.3333, 0.5, 0.3484], ["H", 0.5, 0.8333, 0.3484], ["H", 0.6667, 0.6667, 0.3484], ["H", 0.6667, 0.1667, 0.3484], ["H", 0.8333, 0.5, 0.3484], ["H", 0.0, 0.8333, 0.3484], ["H", 1.0, 0.3333, 0.3484], ["Ga", 0.9997, 0.4962, 0.0017], ["Ga", 0.1598, 0.8277, 0.0013], ["Ga", 0.9994, 0.9996, 0.0006], ["Ga", 0.1651, 0.3336, 0.0025], ["Ga", 0.3316, 0.6654, 0.9997], ["Ga", 0.3343, 0.1654, 0.0035], ["Ga", 0.4957, 0.4937, 0.9983], ["Ga", 0.665, 0.8326, 0.998], ["Ga", 0.499, 0.9995, 0.9985], ["Ga", 0.6689, 0.3377, 0.0003], ["Ga", 0.8287, 0.6693, 0.9987], ["Ga", 0.8305, 0.1643, 0.0], ["N", 0.1653, 0.6623, 0.0148], ["N", 0.3314, 0.9944, 0.0141], ["N", 0.1654, 0.1665, 0.0148], ["N", 0.3313, 0.4993, 0.0142], ["N", 0.5005, 0.8346, 0.013], ["N", 0.5007, 0.3339, 0.0152], ["N", 0.6613, 0.6652, 0.013], ["N", 0.8303, 0.9981, 0.0132], ["N", 0.6652, 0.1655, 0.0133], ["N", 0.8365, 0.5056, 0.0136], ["N", 0.996, 0.833, 0.0146], ["N", 0.9955, 0.3286, 0.0151], ["Ga", 0.167, 0.666, 0.0568], ["Ga", 0.3337, 0.9986, 0.0566], ["Ga", 0.1662, 0.1664, 0.0571], ["Ga", 0.3341, 0.5006, 0.0564], ["Ga", 0.5006, 0.8339, 0.0558], ["Ga", 0.5008, 0.3346, 0.0569], ["Ga", 0.6659, 0.6666, 0.0557], ["Ga", 0.8324, 0.9993, 0.0561], ["Ga", 0.6662, 0.1663, 0.0561], ["Ga", 0.8338, 0.5014, 0.0563], ["Ga", 0.9991, 0.8329, 0.0566], ["Ga", 0.9991, 0.3325, 0.0572], ["N", 0.0, 0.5, 0.0704], ["N", 0.1667, 0.8333, 0.0704], ["N", 0.0, 0.0, 0.0704], ["N", 0.1667, 0.3333, 0.0704], ["N", 0.3333, 0.6667, 0.0704], ["N", 0.3333, 0.1667, 0.0704], ["N", 0.5, 0.5, 0.0704], ["N", 0.6667, 0.8333, 0.0704], ["N", 0.5, 0.0, 0.0704], ["N", 0.6667, 0.3333, 0.0704], ["N", 0.8333, 0.6667, 0.0704], ["N", 0.8333, 0.1667, 0.0704], ["Ga", 0.0, 0.5, 0.113], ["Ga", 0.1667, 0.8333, 0.113], ["Ga", 0.0, 0.0, 0.113], ["Ga", 0.1667, 0.3333, 0.113], ["Ga", 0.3333, 0.6667, 0.113], ["Ga", 0.3333, 0.1667, 0.113], ["Ga", 0.5, 0.5, 0.113], ["Ga", 0.6667, 0.8333, 0.113], ["Ga", 0.5, 0.0, 0.113], ["Ga", 0.6667, 0.3333, 0.113], ["Ga", 0.8333, 0.6667, 0.113], ["Ga", 0.8333, 0.1667, 0.113], ["N", 0.1667, 0.6667, 0.127], ["N", 0.3333, 1.0, 0.127], ["N", 0.1667, 0.1667, 0.127], ["N", 0.3333, 0.5, 0.127], ["N", 0.5, 0.8333, 0.127], ["N", 0.5, 0.3333, 0.127], ["N", 0.6667, 0.6667, 0.127], ["N", 0.8333, 1.0, 0.127], ["N", 0.6667, 0.1667, 0.127], ["N", 0.8333, 0.5, 0.127], ["N", 0.0, 0.8333, 0.127], ["N", 1.0, 0.3333, 0.127], ["Ga", 0.1667, 0.6667, 0.1695], ["Ga", 0.3333, 1.0, 0.1695], ["Ga", 0.1667, 0.1667, 0.1695], ["Ga", 0.3333, 0.5, 0.1695], ["Ga", 0.5, 0.8333, 0.1695], ["Ga", 0.5, 0.3333, 0.1695], ["Ga", 0.6667, 0.6667, 0.1695], ["Ga", 0.8333, 1.0, 0.1695], ["Ga", 0.6667, 0.1667, 0.1695], ["Ga", 0.8333, 0.5, 0.1695], ["Ga", 0.0, 0.8333, 0.1695], ["Ga", 1.0, 0.3333, 0.1695], ["N", 0.0, 0.5, 0.1835], ["N", 0.1667, 0.8333, 0.1835], ["N", 0.0, 0.0, 0.1835], ["N", 0.1667, 0.3333, 0.1835], ["N", 0.3333, 0.6667, 0.1835], ["N", 0.3333, 0.1667, 0.1835], ["N", 0.5, 0.5, 0.1835], ["N", 0.6667, 0.8333, 0.1835], ["N", 0.5, 0.0, 0.1835], ["N", 0.6667, 0.3333, 0.1835], ["N", 0.8333, 0.6667, 0.1835], ["N", 0.8333, 0.1667, 0.1835], ["Ga", 0.0, 0.5, 0.2261], ["Ga", 0.1667, 0.8333, 0.2261], ["Ga", 0.0, 0.0, 0.2261], ["Ga", 0.1667, 0.3333, 0.2261], ["Ga", 0.3333, 0.6667, 0.2261], ["Ga", 0.3333, 0.1667, 0.2261], ["Ga", 0.5, 0.5, 0.2261], ["Ga", 0.6667, 0.8333, 0.2261], ["Ga", 0.5, 0.0, 0.2261], ["Ga", 0.6667, 0.3333, 0.2261], ["Ga", 0.8333, 0.6667, 0.2261], ["Ga", 0.8333, 0.1667, 0.2261], ["N", 0.1667, 0.6667, 0.24], ["N", 0.3333, 1.0, 0.24], ["N", 0.1667, 0.1667, 0.24], ["N", 0.3333, 0.5, 0.24], ["N", 0.5, 0.8333, 0.24], ["N", 0.5, 0.3333, 0.24], ["N", 0.6667, 0.6667, 0.24], ["N", 0.8333, 1.0, 0.24], ["N", 0.6667, 0.1667, 0.24], ["N", 0.8333, 0.5, 0.24], ["N", 0.0, 0.8333, 0.24], ["N", 1.0, 0.3333, 0.24], ["H", 0.3333, 1.0, 0.2622], ["H", 0.1667, 0.1667, 0.2622], ["H", 0.3333, 0.5, 0.2622], ["H", 0.5, 0.8333, 0.2622], ["H", 0.6667, 0.6667, 0.2622], ["H", 0.6667, 0.1667, 0.2622], ["H", 0.8333, 0.5, 0.2622], ["H", 0.0, 0.8333, 0.2622], ["H", 1.0, 0.3333, 0.2622], ["O", 0.9891, 0.7921, 0.9076], ["Si", 0.0193, 0.1451, 0.6677], ["Si", 0.1255, 0.9309, 0.8946], ["Si", 0.4958, 0.1732, 0.7699], ["Lu", 0.1392, 0.9129, 0.7024], ["O", 0.6959, 0.3046, 0.6454], ["O", 0.0732, 0.0883, 0.7717], ["O", 0.9946, 0.4592, 0.9606], ["O", 0.5236, 0.7677, 0.8515], ["O", 0.7055, 0.0583, 0.8135], ["O", 0.3425, 0.3355, 0.6357], ["Lu", 0.5282, 0.0303, 0.718], ["O", 0.6705, 0.1993, 0.9104], ["O", 0.058, 0.6908, 0.718], ["Si", 0.911, 0.5683, 0.7292], ["Lu", 0.3991, 0.5487, 0.8473], ["Lu", 0.9199, 0.8653, 0.7657], ["O", 0.4305, 0.1511, 0.6803], ["O", 0.7056, 0.02, 0.738], ["Si", 0.4674, 0.4068, 0.8914], ["O", 0.9761, 0.3323, 0.7936], ["O", 0.344, 0.6816, 0.96], ["O", 0.0974, 0.4496, 0.6956], ["O", 0.2726, 0.9867, 0.9118], ["O", 0.1706, 0.1962, 0.8309], ["Lu", 0.7612, 0.9172, 0.707], ["O", 0.6959, 0.7701, 0.7502], ["O", 0.0191, 0.3194, 0.9125], ["O", 0.3908, 0.0776, 0.8371], ["O", 0.3046, 0.4302, 0.7238], ["O", 0.1957, 0.4526, 0.8621], ["Si", 0.267, 0.9133, 0.8401], ["O", 0.7964, 0.6332, 0.6502], ["Lu", 0.3727, 0.5453, 0.7656], ["O", 0.862, 0.4738, 0.9042], ["O", 0.3089, 0.8687, 0.7153], ["O", 0.4692, 0.823, 0.9072], ["O", 0.5989, 0.0127, 0.8681], ["O", 0.645, 0.8204, 0.649], ["O", 0.5309, 0.2337, 0.7374], ["Lu", 0.8673, 0.865, 0.9315], ["O", 0.5783, 0.2658, 0.7973], ["Si", 0.5919, 0.2545, 0.6737], ["Lu", 0.7505, 0.953, 0.8524], ["Lu", 0.1178, 0.2309, 0.873], ["O", 0.1753, 0.5569, 0.7638], ["O", 0.9126, 0.4476, 0.7479], ["O", 0.67, 0.843, 0.9562], ["Si", 0.678, 0.627, 0.7372], ["O", 0.4401, 0.7538, 0.7722], ["O", 0.8267, 0.6875, 0.9586], ["Si", 0.1957, 0.069, 0.7583], ["Si", 0.9953, 0.3212, 0.9476], ["O", 0.7676, 0.9288, 0.8993], ["O", 0.1345, 0.9008, 0.7577], ["Lu", 0.4926, 0.6543, 0.937], ["O", 0.0749, 0.0477, 0.9003], ["O", 0.8229, 0.6283, 0.748], ["O", 0.242, 0.1155, 0.7251], ["O", 0.3155, 0.2935, 0.9034], ["Lu", 0.98, 0.1537, 0.8079], ["Si", 0.7188, 0.3443, 0.8932], ["Lu", 0.9611, 0.6243, 0.9383], ["Si", 0.5188, 0.8426, 0.6611], ["O", 0.1314, 0.3174, 0.9615], ["O", 0.8511, 0.1775, 0.9578], ["O", 0.03, 0.2598, 0.6435], ["O", 0.0145, 0.5189, 0.6495], ["O", 0.8303, 0.507, 0.6979], ["O", 0.0396, 0.3002, 0.7412], ["O", 0.2223, 0.8372, 0.8091], ["Lu", 0.1809, 0.6691, 0.6797], ["O", 0.6978, 0.6535, 0.7015], ["O", 0.1568, 0.8274, 0.6577], ["O", 0.1396, 0.2323, 0.692], ["O", 0.8294, 0.9202, 0.8017], ["O", 0.5287, 0.9851, 0.6489], ["O", 0.946, 0.908, 0.719], ["Lu", 0.3761, 0.2642, 0.8197], ["O", 0.5878, 0.4066, 0.6793], ["O", 0.3243, 0.8284, 0.8604], ["O", 0.5415, 0.8555, 0.6956], ["O", 0.4643, 0.3952, 0.856], ["Lu", 0.1865, 0.1754, 0.94], ["O", 0.4759, 0.0166, 0.7671], ["Si", 0.0249, 0.4106, 0.7636], ["O", 0.4716, 0.4862, 0.9594], ["Lu", 0.299, 0.8231, 0.935], ["O", 0.5353, 0.492, 0.7447], ["O", 0.338, 0.157, 0.7771], ["O", 0.4959, 0.5639, 0.8951], ["Lu", 0.2699, 0.7978, 0.766], ["O", 0.6726, 0.347, 0.9615], ["Lu", 0.6442, 0.9216, 0.7782], ["Si", 0.7343, 0.5583, 0.6798], ["O", 0.3334, 0.1612, 0.9638], ["O", 0.5026, 0.0095, 0.9567], ["O", 0.6881, 0.2189, 0.6944], ["Lu", 0.51, 0.201, 0.9392], ["O", 0.5839, 0.3672, 0.9024], ["O", 0.3886, 0.4646, 0.805], ["O", 0.3627, 0.7078, 0.6513], ["O", 0.7418, 0.3367, 0.8591], ["Lu", 0.8935, 0.3292, 0.6739], ["Lu", 0.0491, 0.4884, 0.8845], ["Lu", 0.6195, 0.1638, 0.8336], ["O", 0.1331, 0.7866, 0.9628], ["Lu", 0.4135, 0.31, 0.7125], ["O", 0.9257, 0.1486, 0.8525], ["Lu", 0.675, 0.0178, 0.9265], ["Si", 0.4721, 0.8542, 0.8724], ["O", 0.1402, 0.9095, 0.8596], ["Si", 0.1445, 0.354, 0.7136], ["O", 0.1444, 0.6529, 0.9107], ["O", 0.0316, 0.0205, 0.6525], ["O", 0.0065, 0.0118, 0.9605], ["O", 0.8701, 0.1087, 0.6817]]}, "structure_after_r2scan": {"lattice_angstrom": [[9.567, 5.524, 0.0], [-9.567, 5.524, 0.0], [0.0, 0.0, 45.956]], "sites_fractional": [["Ga", 0.0056, 0.5045, 0.6102], ["Ga", 0.1655, 0.8372, 0.6158], ["Ga", 0.0003, 0.9977, 0.6121], ["Ga", 0.1852, 0.3371, 0.6098], ["Ga", 0.3347, 0.6729, 0.6084], ["Ga", 0.3417, 0.1833, 0.6162], ["Ga", 0.482, 0.4857, 0.6099], ["Ga", 0.6652, 0.829, 0.6097], ["Ga", 0.5009, 0.0002, 0.6098], ["Ga", 0.676, 0.3347, 0.6049], ["Ga", 0.8254, 0.6577, 0.6117], ["Ga", 0.8495, 0.1725, 0.6074], ["N", 0.1691, 0.6759, 0.5975], ["N", 0.3319, 0.0033, 0.5993], ["N", 0.1656, 0.1598, 0.5973], ["N", 0.3343, 0.5109, 0.5941], ["N", 0.5027, 0.8351, 0.5952], ["N", 0.5067, 0.3332, 0.5959], ["N", 0.6588, 0.6577, 0.5978], ["N", 0.8347, 0.9965, 0.5971], ["N", 0.6745, 0.1637, 0.5958], ["N", 0.8402, 0.5042, 0.5952], ["N", 0.9949, 0.8285, 0.5995], ["N", 0.0148, 0.3425, 0.5953], ["Ga", 0.167, 0.6689, 0.5547], ["Ga", 0.3317, 0.0005, 0.5561], ["Ga", 0.1669, 0.1653, 0.5547], ["Ga", 0.3331, 0.5015, 0.5528], ["Ga", 0.5002, 0.8335, 0.5534], ["Ga", 0.4988, 0.3322, 0.5538], ["Ga", 0.6652, 0.6647, 0.5547], ["Ga", 0.8338, 0.999, 0.5541], ["Ga", 0.6669, 0.1647, 0.5533], ["Ga", 0.8353, 0.502, 0.5533], ["Ga", 0.0001, 0.8327, 0.5556], ["Ga", 0.0033, 0.336, 0.5535], ["N", 0.0, 0.5, 0.5401], ["N", 0.1667, 0.8333, 0.5401], ["N", 0.0, 0.0, 0.5401], ["N", 0.1667, 0.3333, 0.5401], ["N", 0.3333, 0.6667, 0.5401], ["N", 0.3333, 0.1667, 0.5401], ["N", 0.5, 0.5, 0.5401], ["N", 0.6667, 0.8333, 0.5401], ["N", 0.5, 0.0, 0.5401], ["N", 0.6667, 0.3333, 0.5401], ["N", 0.8333, 0.6667, 0.5401], ["N", 0.8333, 0.1667, 0.5401], ["Ga", 0.0, 0.5, 0.4975], ["Ga", 0.1667, 0.8333, 0.4975], ["Ga", 0.0, 0.0, 0.4975], ["Ga", 0.1667, 0.3333, 0.4975], ["Ga", 0.3333, 0.6667, 0.4975], ["Ga", 0.3333, 0.1667, 0.4975], ["Ga", 0.5, 0.5, 0.4975], ["Ga", 0.6667, 0.8333, 0.4975], ["Ga", 0.5, 0.0, 0.4975], ["Ga", 0.6667, 0.3333, 0.4975], ["Ga", 0.8333, 0.6667, 0.4975], ["Ga", 0.8333, 0.1667, 0.4975], ["N", 0.1667, 0.6667, 0.4836], ["N", 0.3333, 1.0, 0.4836], ["N", 0.1667, 0.1667, 0.4836], ["N", 0.3333, 0.5, 0.4836], ["N", 0.5, 0.8333, 0.4836], ["N", 0.5, 0.3333, 0.4836], ["N", 0.6667, 0.6667, 0.4836], ["N", 0.8333, 1.0, 0.4836], ["N", 0.6667, 0.1667, 0.4836], ["N", 0.8333, 0.5, 0.4836], ["N", 0.0, 0.8333, 0.4836], ["N", 1.0, 0.3333, 0.4836], ["Ga", 0.1667, 0.6667, 0.441], ["Ga", 0.3333, 1.0, 0.441], ["Ga", 0.1667, 0.1667, 0.441], ["Ga", 0.3333, 0.5, 0.441], ["Ga", 0.5, 0.8333, 0.441], ["Ga", 0.5, 0.3333, 0.441], ["Ga", 0.6667, 0.6667, 0.441], ["Ga", 0.8333, 1.0, 0.441], ["Ga", 0.6667, 0.1667, 0.441], ["Ga", 0.8333, 0.5, 0.441], ["Ga", 0.0, 0.8333, 0.441], ["Ga", 1.0, 0.3333, 0.441], ["N", 0.0, 0.5, 0.4271], ["N", 0.1667, 0.8333, 0.4271], ["N", 0.0, 0.0, 0.4271], ["N", 0.1667, 0.3333, 0.4271], ["N", 0.3333, 0.6667, 0.4271], ["N", 0.3333, 0.1667, 0.4271], ["N", 0.5, 0.5, 0.4271], ["N", 0.6667, 0.8333, 0.4271], ["N", 0.5, 0.0, 0.4271], ["N", 0.6667, 0.3333, 0.4271], ["N", 0.8333, 0.6667, 0.4271], ["N", 0.8333, 0.1667, 0.4271], ["Ga", 0.0, 0.5, 0.3845], ["Ga", 0.1667, 0.8333, 0.3845], ["Ga", 0.0, 0.0, 0.3845], ["Ga", 0.1667, 0.3333, 0.3845], ["Ga", 0.3333, 0.6667, 0.3845], ["Ga", 0.3333, 0.1667, 0.3845], ["Ga", 0.5, 0.5, 0.3845], ["Ga", 0.6667, 0.8333, 0.3845], ["Ga", 0.5, 0.0, 0.3845], ["Ga", 0.6667, 0.3333, 0.3845], ["Ga", 0.8333, 0.6667, 0.3845], ["Ga", 0.8333, 0.1667, 0.3845], ["N", 0.1667, 0.6667, 0.3705], ["N", 0.3333, 1.0, 0.3705], ["N", 0.1667, 0.1667, 0.3705], ["N", 0.3333, 0.5, 0.3705], ["N", 0.5, 0.8333, 0.3705], ["N", 0.5, 0.3333, 0.3705], ["N", 0.6667, 0.6667, 0.3705], ["N", 0.8333, 1.0, 0.3705], ["N", 0.6667, 0.1667, 0.3705], ["N", 0.8333, 0.5, 0.3705], ["N", 0.0, 0.8333, 0.3705], ["N", 1.0, 0.3333, 0.3705], ["H", 0.3333, 1.0, 0.3484], ["H", 0.1667, 0.1667, 0.3484], ["H", 0.3333, 0.5, 0.3484], ["H", 0.5, 0.8333, 0.3484], ["H", 0.6667, 0.6667, 0.3484], ["H", 0.6667, 0.1667, 0.3484], ["H", 0.8333, 0.5, 0.3484], ["H", 0.0, 0.8333, 0.3484], ["H", 1.0, 0.3333, 0.3484], ["Ga", 0.9992, 0.4968, 0.0017], ["Ga", 0.1595, 0.8269, 0.0007], ["Ga", 0.0001, 0.0005, 0.0006], ["Ga", 0.1647, 0.3345, 0.0031], ["Ga", 0.3329, 0.6661, 0.9994], ["Ga", 0.3342, 0.1665, 0.003], ["Ga", 0.4962, 0.4954, 0.9983], ["Ga", 0.6653, 0.833, 0.998], ["Ga", 0.4989, 0.0, 0.9982], ["Ga", 0.6671, 0.3367, 0.9998], ["Ga", 0.8292, 0.6697, 0.9984], ["Ga", 0.8304, 0.1646, 0.0004], ["N", 0.166, 0.6622, 0.0146], ["N", 0.331, 0.9949, 0.0136], ["N", 0.1657, 0.1673, 0.0148], ["N", 0.3318, 0.5002, 0.0142], ["N", 0.501, 0.8354, 0.0129], ["N", 0.5003, 0.3346, 0.015], ["N", 0.6625, 0.6663, 0.013], ["N", 0.8309, 0.9986, 0.0132], ["N", 0.665, 0.1655, 0.0133], ["N", 0.8354, 0.5049, 0.0133], ["N", 0.9967, 0.8334, 0.0143], ["N", 0.9949, 0.3293, 0.0152], ["Ga", 0.1672, 0.666, 0.0566], ["Ga", 0.3335, 0.9987, 0.0563], ["Ga", 0.1663, 0.1664, 0.0571], ["Ga", 0.3342, 0.5009, 0.0564], ["Ga", 0.5007, 0.834, 0.0557], ["Ga", 0.5007, 0.3347, 0.0567], ["Ga", 0.6661, 0.6667, 0.0556], ["Ga", 0.8324, 0.9993, 0.0561], ["Ga", 0.6659, 0.1663, 0.056], ["Ga", 0.8335, 0.5013, 0.056], ["Ga", 0.9991, 0.8328, 0.0564], ["Ga", 0.9989, 0.3327, 0.0573], ["N", 0.0, 0.5, 0.0704], ["N", 0.1667, 0.8333, 0.0704], ["N", 0.0, 0.0, 0.0704], ["N", 0.1667, 0.3333, 0.0704], ["N", 0.3333, 0.6667, 0.0704], ["N", 0.3333, 0.1667, 0.0704], ["N", 0.5, 0.5, 0.0704], ["N", 0.6667, 0.8333, 0.0704], ["N", 0.5, 0.0, 0.0704], ["N", 0.6667, 0.3333, 0.0704], ["N", 0.8333, 0.6667, 0.0704], ["N", 0.8333, 0.1667, 0.0704], ["Ga", 0.0, 0.5, 0.113], ["Ga", 0.1667, 0.8333, 0.113], ["Ga", 0.0, 0.0, 0.113], ["Ga", 0.1667, 0.3333, 0.113], ["Ga", 0.3333, 0.6667, 0.113], ["Ga", 0.3333, 0.1667, 0.113], ["Ga", 0.5, 0.5, 0.113], ["Ga", 0.6667, 0.8333, 0.113], ["Ga", 0.5, 0.0, 0.113], ["Ga", 0.6667, 0.3333, 0.113], ["Ga", 0.8333, 0.6667, 0.113], ["Ga", 0.8333, 0.1667, 0.113], ["N", 0.1667, 0.6667, 0.127], ["N", 0.3333, 1.0, 0.127], ["N", 0.1667, 0.1667, 0.127], ["N", 0.3333, 0.5, 0.127], ["N", 0.5, 0.8333, 0.127], ["N", 0.5, 0.3333, 0.127], ["N", 0.6667, 0.6667, 0.127], ["N", 0.8333, 1.0, 0.127], ["N", 0.6667, 0.1667, 0.127], ["N", 0.8333, 0.5, 0.127], ["N", 0.0, 0.8333, 0.127], ["N", 1.0, 0.3333, 0.127], ["Ga", 0.1667, 0.6667, 0.1695], ["Ga", 0.3333, 1.0, 0.1695], ["Ga", 0.1667, 0.1667, 0.1695], ["Ga", 0.3333, 0.5, 0.1695], ["Ga", 0.5, 0.8333, 0.1695], ["Ga", 0.5, 0.3333, 0.1695], ["Ga", 0.6667, 0.6667, 0.1695], ["Ga", 0.8333, 1.0, 0.1695], ["Ga", 0.6667, 0.1667, 0.1695], ["Ga", 0.8333, 0.5, 0.1695], ["Ga", 0.0, 0.8333, 0.1695], ["Ga", 1.0, 0.3333, 0.1695], ["N", 0.0, 0.5, 0.1835], ["N", 0.1667, 0.8333, 0.1835], ["N", 0.0, 0.0, 0.1835], ["N", 0.1667, 0.3333, 0.1835], ["N", 0.3333, 0.6667, 0.1835], ["N", 0.3333, 0.1667, 0.1835], ["N", 0.5, 0.5, 0.1835], ["N", 0.6667, 0.8333, 0.1835], ["N", 0.5, 0.0, 0.1835], ["N", 0.6667, 0.3333, 0.1835], ["N", 0.8333, 0.6667, 0.1835], ["N", 0.8333, 0.1667, 0.1835], ["Ga", 0.0, 0.5, 0.2261], ["Ga", 0.1667, 0.8333, 0.2261], ["Ga", 0.0, 0.0, 0.2261], ["Ga", 0.1667, 0.3333, 0.2261], ["Ga", 0.3333, 0.6667, 0.2261], ["Ga", 0.3333, 0.1667, 0.2261], ["Ga", 0.5, 0.5, 0.2261], ["Ga", 0.6667, 0.8333, 0.2261], ["Ga", 0.5, 0.0, 0.2261], ["Ga", 0.6667, 0.3333, 0.2261], ["Ga", 0.8333, 0.6667, 0.2261], ["Ga", 0.8333, 0.1667, 0.2261], ["N", 0.1667, 0.6667, 0.24], ["N", 0.3333, 1.0, 0.24], ["N", 0.1667, 0.1667, 0.24], ["N", 0.3333, 0.5, 0.24], ["N", 0.5, 0.8333, 0.24], ["N", 0.5, 0.3333, 0.24], ["N", 0.6667, 0.6667, 0.24], ["N", 0.8333, 1.0, 0.24], ["N", 0.6667, 0.1667, 0.24], ["N", 0.8333, 0.5, 0.24], ["N", 0.0, 0.8333, 0.24], ["N", 1.0, 0.3333, 0.24], ["H", 0.3333, 1.0, 0.2622], ["H", 0.1667, 0.1667, 0.2622], ["H", 0.3333, 0.5, 0.2622], ["H", 0.5, 0.8333, 0.2622], ["H", 0.6667, 0.6667, 0.2622], ["H", 0.6667, 0.1667, 0.2622], ["H", 0.8333, 0.5, 0.2622], ["H", 0.0, 0.8333, 0.2622], ["H", 1.0, 0.3333, 0.2622], ["O", 0.9918, 0.7924, 0.9072], ["Si", 0.976, 0.1302, 0.6688], ["Si", 0.1272, 0.9328, 0.8943], ["Si", 0.4742, 0.1674, 0.7661], ["Lu", 0.1102, 0.896, 0.7007], ["O", 0.6984, 0.3223, 0.6447], ["O", 0.0479, 0.0731, 0.7697], ["O", 0.9893, 0.4575, 0.9605], ["O", 0.5214, 0.7703, 0.8507], ["O", 0.718, 0.069, 0.8104], ["O", 0.3342, 0.3546, 0.6362], ["Lu", 0.5124, 0.0081, 0.7177], ["O", 0.6686, 0.1966, 0.9089], ["O", 0.0319, 0.6776, 0.7156], ["Si", 0.8918, 0.5521, 0.7283], ["Lu", 0.3994, 0.5509, 0.846], ["Lu", 0.9039, 0.8468, 0.767], ["O", 0.4064, 0.1528, 0.6537], ["O", 0.6807, 0.9916, 0.7385], ["Si", 0.4662, 0.4043, 0.8892], ["O", 0.9771, 0.3396, 0.7943], ["O", 0.3492, 0.684, 0.9596], ["O", 0.0678, 0.4473, 0.6972], ["O", 0.2742, 0.9852, 0.9112], ["O", 0.1617, 0.1893, 0.8277], ["Lu", 0.736, 0.8874, 0.7073], ["O", 0.6725, 0.7437, 0.7525], ["O", 0.0194, 0.317, 0.9129], ["O", 0.3858, 0.0774, 0.834], ["O", 0.2902, 0.4361, 0.7205], ["O", 0.1995, 0.4473, 0.8623], ["Si", 0.2614, 0.9152, 0.8388], ["O", 0.7781, 0.6198, 0.6512], ["Lu", 0.3617, 0.5473, 0.7645], ["O", 0.8602, 0.4679, 0.9018], ["O", 0.2898, 0.8623, 0.7136], ["O", 0.4711, 0.8324, 0.9055], ["O", 0.5963, 0.0176, 0.8641], ["O", 0.6384, 0.8122, 0.6498], ["O", 0.5002, 0.216, 0.7327], ["Lu", 0.8704, 0.8677, 0.9312], ["O", 0.5622, 0.2643, 0.7928], ["Si", 0.5622, 0.2424, 0.6657], ["Lu", 0.7496, 0.9519, 0.8522], ["Lu", 0.1204, 0.225, 0.8704], ["O", 0.1648, 0.559, 0.7625], ["O", 0.8988, 0.435, 0.7474], ["O", 0.6725, 0.8444, 0.9562], ["Si", 0.6572, 0.6036, 0.7384], ["O", 0.4245, 0.7511, 0.7751], ["O", 0.8305, 0.6886, 0.9583], ["Si", 0.173, 0.0616, 0.7551], ["Si", 0.9934, 0.3211, 0.9477], ["O", 0.7652, 0.9286, 0.8991], ["O", 0.122, 0.8955, 0.7562], ["Lu", 0.496, 0.6572, 0.9356], ["O", 0.0749, 0.0479, 0.9007], ["O", 0.8025, 0.6059, 0.7486], ["O", 0.2149, 0.1085, 0.7214], ["O", 0.3169, 0.2914, 0.9025], ["Lu", 0.9651, 0.1488, 0.8061], ["Si", 0.7143, 0.3393, 0.8909], ["Lu", 0.9589, 0.6205, 0.9367], ["Si", 0.5054, 0.8266, 0.6606], ["O", 0.1296, 0.32, 0.9624], ["O", 0.8496, 0.1774, 0.9581], ["O", 0.9408, 0.2195, 0.6448], ["O", 0.0007, 0.5094, 0.6498], ["O", 0.7988, 0.4808, 0.6986], ["O", 0.0386, 0.2991, 0.7421], ["O", 0.2055, 0.8314, 0.8088], ["Lu", 0.1694, 0.663, 0.6785], ["O", 0.6723, 0.6296, 0.7026], ["O", 0.1426, 0.8204, 0.6567], ["O", 0.1141, 0.2391, 0.688], ["O", 0.8163, 0.9032, 0.8032], ["O", 0.5158, 0.9692, 0.6488], ["O", 0.9203, 0.8821, 0.72], ["Lu", 0.3679, 0.265, 0.8164], ["O", 0.5579, 0.3868, 0.6783], ["O", 0.3209, 0.8316, 0.8589], ["O", 0.5157, 0.8292, 0.6955], ["O", 0.4566, 0.3892, 0.854], ["Lu", 0.1851, 0.1825, 0.9395], ["O", 0.4572, 0.0117, 0.766], ["Si", 0.0186, 0.4098, 0.7633], ["O", 0.4755, 0.4946, 0.9594], ["Lu", 0.2982, 0.82, 0.9342], ["O", 0.5111, 0.47, 0.7452], ["O", 0.3173, 0.1548, 0.7734], ["O", 0.4968, 0.5623, 0.8934], ["Lu", 0.2569, 0.7968, 0.7662], ["O", 0.6619, 0.3376, 0.9612], ["Lu", 0.6344, 0.9069, 0.7796], ["Si", 0.7081, 0.5372, 0.6796], ["O", 0.3309, 0.1653, 0.9633], ["O", 0.5001, 0.0078, 0.9564], ["O", 0.6295, 0.1847, 0.6889], ["Lu", 0.5018, 0.1959, 0.9373], ["O", 0.583, 0.3662, 0.9009], ["O", 0.3792, 0.465, 0.8034], ["O", 0.3508, 0.6931, 0.6504], ["O", 0.7265, 0.3305, 0.8565], ["Lu", 0.8615, 0.3235, 0.675], ["Lu", 0.051, 0.4835, 0.8838], ["Lu", 0.615, 0.1643, 0.8289], ["O", 0.1319, 0.7806, 0.9624], ["Lu", 0.3898, 0.3115, 0.7116], ["O", 0.9245, 0.1479, 0.8521], ["Lu", 0.6755, 0.02, 0.927], ["Si", 0.4707, 0.8609, 0.8706], ["O", 0.1397, 0.9161, 0.8592], ["Si", 0.1264, 0.3553, 0.712], ["O", 0.1442, 0.6466, 0.9105], ["O", 0.0028, 0.0142, 0.6536], ["O", 0.0085, 0.0142, 0.9606], ["O", 0.8448, 0.0907, 0.6897]]}, "definitions": "The barrier for holes is the channel's valence edge less the insulator's, and that for electrons is the insulator's conduction edge less the channel's. By our own rule, the glass's valence edge passes over one filled level for every 20 anions, which in oxides usually puts it 0.2 to 0.7 eV under the highest, and with nitrogen can put it further. Its conduction edge passes over up to as many empty levels that are spread over fewer than ten atoms.", "run_times": ["r²SCAN and HSE06 on the channel's crystal (4 atoms): 11 s on 16 vCPUs (Intel Xeon).", "melt, quench and vibrations of the glass with PET-MAD, 6 runs (108 atoms): 1,813 to 1,977 s each on 4 vCPUs (AMD EPYC, Intel Xeon).", "r²SCAN relaxation of the glass in the DFT code, 6 runs (108 atoms): 291 to 791 s each on 16 vCPUs (AMD EPYC).", "levels of the glass in the DFT code, once with HSE06 and twice with dielectric-dependent PBE0, 6 runs (108 atoms): 370 to 721 s each on 16 vCPUs (AMD EPYC, Intel Xeon).", "melt and quench of the insulator on the channel with PET-MAD, 10 runs (285 atoms): 726 to 1,690 s each on 16 vCPUs (AMD EPYC, Intel Xeon).", "r²SCAN relaxation of the stack in the DFT code, 10 runs (375 atoms): 449 to 918 s each on 16 vCPUs (AMD EPYC, Intel Xeon)."]}